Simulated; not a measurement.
{"material": "amorphous AlDyO₃ on 4H-SiC", "family": "amorphous insulators on GaN and silicon carbide", "design": {"channel": "4H-SiC", "host": "Dy", "guest": "Al", "share": 0.5, "nitrogen": 0}, "what": "one cell of amorphous AlDyO₃", "formula": "Al22Dy22O66", "method": "Quenched from the melt with the learned potential PET-MAD, which also gave the vibrations, and relaxed with its cell in r²SCAN (our DFT code). The gap with vibrations is from one snapshot, so its difference from the gap at rest is noisy. A gap is at Γ. It passes over one filled level for every 20 anions, and up to as many empty ones that are spread over fewer than ten atoms. The optical permittivity is from r²SCAN in VASP.", "check_against_measurements": {"summary": "Barriers for holes were compared with 18 photoemission values from three groups, mostly of simple oxides on GaN. A change of insulator within one group's values was 0.63 eV off, against 1.03 eV for predicting no change, but among the metal oxides alone it was hardly better than predicting no change. Barriers for electrons failed the same check (1.6 eV off, no better than no change), and oxynitrides, the interface's own dipole and the other properties are unchecked.", "properties": {"barrier for holes": {"bar": "missed, with an error in a change of 0.63 eV, where 0.5 was allowed and predicting no change gives 1.03", "least_change_taken_as_resolved": "0.65 eV"}}, "failed": {"barrier for electrons": "an error in a change of 1.63 eV, against a bar of 0.50 and 1.60 for predicting no change"}}, "known_limit": "Against 12 measured cases on GaN and SiC, ten of this method's conduction edges were within about 0.8 eV, as often high as low. MgO's was about 3 eV too low, and that of an oxide of Al and Ti 1.5 eV too high. So a change in the barrier for electrons between insulators was no better than predicting none. Where our DFT code holds a lanthanide's 4f shell in the core, it uses pslibrary's PAW files with an added f projector. That projector was set by agreement with VASP, so a repeat in VASP isn't wholly independent.", "caveats": ["The learned potential treated Dy as Y. DFT has Dy with its 4f shell in the core, so the edges leave out any 4f levels.", "By our own rule, a cell is partly crystallised if its cations' strongest Bragg peak is over half a perfect crystal's. Glassy ones have 0.15 to 0.4 of it, and some lie between.", "The hybrid's gaps of these glasses can miss those of real films by about 2 eV either way. Silica's is 9.9 eV against a measured 8.9 (Afanas'ev and Stesmans, 2000), and MgO's barriers on GaN are 2.3 eV for holes and 0.1 for electrons, against a measured 1.2 and 2.8 (Supardan and colleagues, 2019)."], "quench_ps": 13.8, "partly_crystallised": false, "density_g_cm3": 6.219, "optical_permittivity_zz": 3.33, "gap_ev": {"r2scan": 4.501, "hse06": 5.504, "dielectric_dependent_pbe0": 6.715, "dielectric_dependent_pbe0_with_vibrations": 6.295}, "cations": {"Al": {"anions_around": 4.409, "median_bond_angstrom": 1.788}, "Dy": {"anions_around": 6.864, "median_bond_angstrom": 2.314}}, "largest_force_left_ev_angstrom": 0.054, "structure_from_learned_potential": {"lattice_angstrom": [[11.36, 0.0, 0.0], [0.0, 11.36, 0.0], [0.0, 0.0, 11.36]], "sites_fractional": [["O", 0.0368, 0.7414, 0.0043], ["Dy", 0.5822, 0.8919, 0.1282], ["O", 0.7472, 0.849, 0.0237], ["O", 0.5144, 0.3635, 0.5397], ["O", 0.8084, 0.3611, 0.2726], ["Dy", 0.1828, 0.6091, 0.9904], ["Dy", 0.7708, 0.2416, 0.9231], ["Dy", 0.4934, 0.2089, 0.1786], ["Al", 0.1727, 0.1107, 0.5913], ["O", 0.2081, 0.7186, 0.8231], ["Al", 0.9932, 0.7226, 0.1504], ["O", 0.8953, 0.436, 0.0112], ["O", 0.6729, 0.2598, 0.1009], ["O", 0.9312, 0.9856, 0.8685], ["O", 0.389, 0.9677, 0.788], ["O", 0.372, 0.3805, 0.113], ["Al", 0.2845, 0.0367, 0.079], ["O", 0.1413, 0.4084, 0.0055], ["Dy", 0.3806, 0.785, 0.8807], ["O", 0.4955, 0.9285, 0.3691], ["Al", 0.7989, 0.5569, 0.0288], ["Al", 0.0105, 0.3816, 0.9231], ["Al", 0.6831, 0.3922, 0.1878], ["O", 0.8658, 0.6287, 0.1492], ["O", 0.1192, 0.0241, 0.4504], ["O", 0.1673, 0.3711, 0.2629], ["O", 0.982, 0.4858, 0.3856], ["Al", 0.6881, 0.7624, 0.9063], ["O", 0.5358, 0.1956, 0.7078], ["O", 0.3569, 0.5352, 0.2965], ["Dy", 0.7991, 0.1503, 0.2319], ["Al", 0.2472, 0.6539, 0.2679], ["O", 0.8324, 0.5367, 0.6563], ["O", 0.3817, 0.5733, 0.9231], ["O", 0.9236, 0.7124, 0.4632], ["Dy", 0.0347, 0.1036, 0.0261], ["O", 0.3587, 0.3515, 0.8673], ["Al", 0.6082, 0.3335, 0.673], ["O", 0.1049, 0.6154, 0.1912], ["O", 0.7002, 0.5684, 0.401], ["Al", 0.7812, 0.1554, 0.5415], ["O", 0.7133, 0.959, 0.2506], ["O", 0.039, 0.4588, 0.7955], ["O", 0.0763, 0.558, 0.5951], ["Dy", 0.9957, 0.4288, 0.2048], ["Al", 0.6453, 0.9768, 0.3941], ["Al", 0.7004, 0.5316, 0.7584], ["Al", 0.9404, 0.0303, 0.7155], ["O", 0.5492, 0.4716, 0.7408], ["O", 0.185, 0.9605, 0.9866], ["O", 0.4805, 0.6864, 0.4824], ["Dy", 0.487, 0.1889, 0.4791], ["O", 0.225, 0.0501, 0.2219], ["Al", 0.5295, 0.7338, 0.6229], ["Dy", 0.4735, 0.5749, 0.1002], ["O", 0.6663, 0.509, 0.0885], ["O", 0.7285, 0.8633, 0.7967], ["O", 0.9525, 0.8271, 0.2549], ["Dy", 0.639, 0.0186, 0.7189], ["O", 0.5983, 0.1446, 0.3191], ["O", 0.82, 0.1244, 0.6902], ["O", 0.9652, 0.7184, 0.7476], ["O", 0.9966, 0.2101, 0.193], ["Dy", 0.2827, 0.9443, 0.3857], ["Al", 0.2798, 0.3347, 0.9987], ["O", 0.6801, 0.074, 0.9003], ["O", 0.7291, 0.2999, 0.5573], ["O", 0.4404, 0.0256, 0.0915], ["O", 0.7305, 0.8519, 0.4513], ["O", 0.8636, 0.1102, 0.4175], ["Dy", 0.073, 0.8487, 0.8503], ["O", 0.7235, 0.3697, 0.791], ["Al", 0.3175, 0.3888, 0.2607], ["Dy", 0.7729, 0.7267, 0.3094], ["O", 0.3387, 0.069, 0.5495], ["O", 0.1805, 0.659, 0.4159], ["Dy", 0.8182, 0.4442, 0.4679], ["O", 0.3098, 0.676, 0.1101], ["O", 0.2359, 0.2092, 0.7059], ["O", 0.7487, 0.6165, 0.892], ["Dy", 0.5199, 0.5049, 0.4176], ["Dy", 0.949, 0.9276, 0.4255], ["O", 0.5278, 0.8886, 0.62], ["O", 0.6493, 0.0706, 0.5252], ["Al", 0.4045, 0.4873, 0.794], ["O", 0.6525, 0.6676, 0.6818], ["Dy", 0.1612, 0.3741, 0.6522], ["O", 0.1231, 0.2444, 0.5158], ["O", 0.3623, 0.2531, 0.3284], ["O", 0.4155, 0.7023, 0.7183], ["O", 0.2813, 0.8498, 0.5631], ["O", 0.3056, 0.4917, 0.6728], ["Al", 0.9739, 0.5712, 0.7121], ["Al", 0.7945, 0.9757, 0.9473], ["Dy", 0.2499, 0.6703, 0.6152], ["Al", 0.3811, 0.9389, 0.6349], ["O", 0.9723, 0.2363, 0.9059], ["Al", 0.4749, 0.7746, 0.3546], ["O", 0.0928, 0.0314, 0.7016], ["Dy", 0.1362, 0.1931, 0.3283], ["O", 0.5681, 0.7256, 0.2388], ["O", 0.5464, 0.7551, 0.9754], ["O", 0.8486, 0.0771, 0.0581], ["Dy", 0.3714, 0.1632, 0.8152], ["Al", 0.0405, 0.6116, 0.4497], ["O", 0.5488, 0.3984, 0.2598], ["O", 0.2682, 0.18, 0.0071], ["Dy", 0.8146, 0.7599, 0.6258], ["O", 0.3304, 0.7832, 0.3036], ["O", 0.9043, 0.9252, 0.6097]]}, "structure_after_r2scan": {"lattice_angstrom": [[11.143, -0.024, -0.176], [-0.024, 11.813, -0.268], [-0.176, -0.268, 10.607]], "sites_fractional": [["O", 0.0664, 0.7451, 0.0194], ["Dy", 0.6037, 0.9023, 0.1652], ["O", 0.7533, 0.8476, 0.0411], ["O", 0.4712, 0.3062, 0.5629], ["O", 0.7932, 0.331, 0.305], ["Dy", 0.1829, 0.5918, 0.9696], ["Dy", 0.7542, 0.2447, 0.9075], ["Dy", 0.5169, 0.173, 0.0816], ["Al", 0.0465, 0.1696, 0.5393], ["O", 0.2015, 0.7082, 0.8088], ["Al", 0.021, 0.7205, 0.1687], ["O", 0.9206, 0.459, 0.0428], ["O", 0.6688, 0.2923, 0.0825], ["O", 0.9433, 0.9922, 0.8902], ["O", 0.3984, 0.0302, 0.7367], ["O", 0.4079, 0.3739, 0.0669], ["Al", 0.297, 0.0338, 0.0358], ["O", 0.1548, 0.3869, 0.0086], ["Dy", 0.3654, 0.7936, 0.9136], ["O", 0.5088, 0.9072, 0.3544], ["Al", 0.8089, 0.5628, 0.0678], ["Al", 0.0088, 0.381, 0.9352], ["Al", 0.6709, 0.3837, 0.2198], ["O", 0.8741, 0.6672, 0.1725], ["O", 0.0944, 0.0558, 0.4213], ["O", 0.2244, 0.3713, 0.2849], ["O", 0.9476, 0.5158, 0.3696], ["Al", 0.6817, 0.7603, 0.9102], ["O", 0.5594, 0.2163, 0.7771], ["O", 0.3858, 0.5325, 0.2724], ["Dy", 0.8212, 0.1511, 0.2683], ["Al", 0.2599, 0.6332, 0.2613], ["O", 0.8215, 0.5467, 0.6663], ["O", 0.3858, 0.5613, 0.8969], ["O", 0.9182, 0.7305, 0.4683], ["Dy", 0.0383, 0.1141, 0.0479], ["O", 0.3074, 0.3545, 0.7972], ["Al", 0.601, 0.3291, 0.6821], ["O", 0.1184, 0.5941, 0.1789], ["O", 0.6746, 0.5289, 0.4405], ["Al", 0.7685, 0.1528, 0.5719], ["O", 0.756, 0.9176, 0.3441], ["O", 0.0414, 0.4658, 0.8088], ["O", 0.0635, 0.5758, 0.6035], ["Dy", 0.0407, 0.4172, 0.2231], ["Al", 0.6358, 0.9204, 0.4596], ["Al", 0.6954, 0.54, 0.7719], ["Al", 0.9364, 0.045, 0.7361], ["O", 0.5476, 0.4791, 0.701], ["O", 0.2255, 0.9341, 0.9351], ["O", 0.459, 0.681, 0.4946], ["Dy", 0.5189, 0.178, 0.4044], ["O", 0.2039, 0.0458, 0.1702], ["Al", 0.5439, 0.7515, 0.626], ["Dy", 0.4922, 0.5901, 0.0838], ["O", 0.6884, 0.5203, 0.1623], ["O", 0.7263, 0.8838, 0.8142], ["O", 0.0565, 0.831, 0.2825], ["Dy", 0.6002, 0.0288, 0.7558], ["O", 0.6248, 0.1073, 0.2408], ["O", 0.7973, 0.1198, 0.7292], ["O", 0.9422, 0.7064, 0.7944], ["O", 0.0239, 0.2254, 0.2183], ["Dy", 0.2234, 0.9211, 0.3376], ["Al", 0.292, 0.3213, 0.9628], ["O", 0.6718, 0.0722, 0.9537], ["O", 0.7027, 0.285, 0.5585], ["O", 0.4451, 0.9886, 0.0633], ["O", 0.6731, 0.7765, 0.5071], ["O", 0.8849, 0.1187, 0.4716], ["Dy", 0.0685, 0.8389, 0.8591], ["O", 0.7197, 0.3898, 0.798], ["Al", 0.3775, 0.3738, 0.2314], ["Dy", 0.7487, 0.6658, 0.3385], ["O", 0.3719, 0.0769, 0.4868], ["O", 0.1804, 0.6359, 0.4122], ["Dy", 0.8302, 0.4177, 0.4934], ["O", 0.3177, 0.6732, 0.0872], ["O", 0.2009, 0.2417, 0.5382], ["O", 0.7327, 0.6086, 0.9304], ["Dy", 0.4894, 0.4903, 0.4693], ["Dy", 0.9404, 0.9205, 0.4257], ["O", 0.5305, 0.9012, 0.5984], ["O", 0.6477, 0.0632, 0.5286], ["Al", 0.3974, 0.4815, 0.7591], ["O", 0.6471, 0.6885, 0.7395], ["Dy", 0.1493, 0.4034, 0.6308], ["O", 0.9888, 0.3164, 0.5455], ["O", 0.3876, 0.2119, 0.2474], ["O", 0.4187, 0.7597, 0.7251], ["O", 0.2617, 0.8708, 0.5377], ["O", 0.319, 0.5096, 0.6175], ["Al", 0.9658, 0.5738, 0.7303], ["Al", 0.797, 0.9715, 0.9679], ["Dy", 0.2653, 0.6939, 0.606], ["Al", 0.3813, 0.9573, 0.5885], ["O", 0.9534, 0.2448, 0.9304], ["Al", 0.4685, 0.7615, 0.3552], ["O", 0.0561, 0.1242, 0.6936], ["Dy", 0.2062, 0.1915, 0.324], ["O", 0.5742, 0.7173, 0.2437], ["O", 0.544, 0.7573, 0.9911], ["O", 0.87, 0.0527, 0.1039], ["Dy", 0.3521, 0.1949, 0.6716], ["Al", 0.0297, 0.6241, 0.45], ["O", 0.5345, 0.3655, 0.3033], ["O", 0.3007, 0.1736, 0.9767], ["Dy", 0.8174, 0.7682, 0.6551], ["O", 0.3227, 0.769, 0.2987], ["O", 0.9276, 0.921, 0.6364]]}, "run_times": ["r²SCAN and HSE06 on the channel's crystal in our DFT code (8 atoms): 8 s on 16 vCPUs (Intel Xeon).", "melt, quench and vibrations of the glass with PET-MAD, 6 runs (110 atoms): 908 to 1,233 s each on 4 vCPUs (Intel Xeon).", "r²SCAN relaxation of the glass in our DFT code, 6 runs (110 atoms): 151 to 735 s each on 16 vCPUs (AMD EPYC, Intel Xeon).", "levels of the glass in our DFT code, once with HSE06 and twice with dielectric-dependent PBE0, 6 runs (110 atoms): 207 to 403 s each on 16 vCPUs (AMD EPYC, Intel Xeon).", "melt and quench of the insulator on the channel with PET-MAD, 10 runs (280 atoms): 691 to 2,024 s each on 16 vCPUs (AMD EPYC, Intel Xeon).", "r²SCAN relaxation of the stack in our DFT code, 10 runs (376 atoms): 154 to 596 s each on 16 vCPUs (AMD EPYC, Intel Xeon)."]}